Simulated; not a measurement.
{"conductor": "Cu (fcc)", "boundary": "Σ7 (321)[-111] symmetric tilt boundary", "disorientation_deg": 38.2, "guest": "N", "series": ["The resistance that guests add to the Σ7 (321)[-111] symmetric tilt boundary of Cu (fcc)", "The resistance that N adds to conductors' grain boundaries"], "method": "Landauer transmission at zero bias between two semi-infinite perfect crystals, from plane-wave PAW DFT in our DFT code, in r²SCAN, PBEsol and LAK (the meta-GGA of Lebeda, Aschebrock and Kümmel), all on one structure. The junction's potential comes from a slab of 100 atoms, with about 15 Å or more of each crystal, k-points that span 38 Å or more, a Gaussian smearing of 0.1 eV and no search for lower electronic states. Each crystal's potential comes from a bulk run of its own. The plane waves fade out smoothly around 510 eV in r²SCAN, 480 eV in PBEsol and 570 eV in LAK. The conductance per area, G, is averaged over the electrons' energies at 300 K, with the atoms at rest, and is summed over 421 inequivalent k-points in r²SCAN, which the program refined. With G₁ and G₂ the perfect crystals' ballistic conductances, the specific resistance is 1/G − (1/G₁ + 1/G₂)/2, a formula that takes the arriving electrons' directions to be randomised. 1 fΩ m² is 10⁻¹⁵ Ω m². Those sizes and methods are of the cell with 4.18 guests per nm². The clean boundary has the same cutoffs, in its own repeat.", "structure_found_by": "The clean boundary is flat, ordered and at 0 K. 1,609 trials on interatomic potentials, ranked by the learned potential PET-MAD, proposed its forms. r²SCAN relaxed the best in a periodic bicrystal, whose boundaries are about 12 Å apart, and this is the lowest that ended soundly, or the simplest that ties with it. It was then set between two perfect crystals at r²SCAN's lattice, which were held at the offset of that bicrystal's grains, and r²SCAN relaxed the 18 Å between them again, in a slab with about 7 Å or more of each. At 1.05 guests per nm², a learned potential proposed the guest's sites, r²SCAN relaxed 7 of them, and the lowest sound one was taken. Each denser cell starts from that site in a smaller repeat, with no new search, so it needn't be the lowest form at its coverage, and whether it would form wasn't calculated. Every cell was relaxed as a bicrystal with guests at one of its two boundaries, whose grains could part and slide, and then between perfect crystals as the clean one was. The guests are an ordered array, and not a random one. The dilute guest had no moment over 0.1 μB, so no cell has spin.", "tests": "On 15 ordered grain boundaries in 11 conductors, 25 Å of each crystal in the slab changed the resistance by at most 0.5%. Relaxing a region about 10 Å thicker around each of those boundaries changed its resistance by at most 2%. As a second code, SIESTA with TBtrans repeated 200 of our smaller ordered boundaries in PBEsol, on the same structures and by the same formula. Of those, 95 had a guest, and 183 were drawn at random. It gave no result on 2 more. Our DFT code's whole resistance differed from SIESTA's by a median 1.3%, and by at most 20%. In seven null tests, in which the guest was the host's own atom in a shaken supercell, the resistance came within 1.5% of the clean boundary's, and our margin for a real change is twice that. Without the refined run, what the guests add in the main method moved by a median 0.2% of the clean boundary's resistance, and by at most 3%, in 51 cells of 19 cases. A null test at copper's coherent twin was then 3.6% off, so without that run the margin is 7% at a boundary that reflects under a tenth.", "lab_check": "We found no usable measurement of what a known amount of an impurity adds to a boundary's resistance. On elemental metals' clean boundaries this method missed its lab check, as in earlier studies, since real polycrystals resisted up to several times as much.", "the_dilute_site": {"about": "In r²SCAN, PBEsol and RPBE, on r²SCAN's structures, scaled to each method's lattice, at a fixed length and at 0 K. A negative energy favours the boundary over the guest's lowest site in the bulk. In 20 tests, twice the area moved such an energy by about 0.04 eV on average (3 to 6% of the mean size), and by 0.2 eV at most. The lab check above isn't of these energies.", "sort": "an added atom", "distance_from_the_boundary's_plane_A": 0.49, "segregation_energy_eV": {"r²SCAN": -0.58, "PBEsol": -0.54, "RPBE": -0.46}}, "by_coverage": [{"guests_per_nm2": 1.05, "guests'_spacing_along_their_rows_and_between_those_A": [9.1, 10.4], "doubts": ["Some of these results are doubtful; see the notes after them."], "results": {"r²SCAN": {"specific_resistance_fOhm_m2": 0.311, "conductance_per_fOhm_m2": 0.8442, "perfect_crystal's_ballistic_conductance_per_fOhm_m2": 1.14, "percent_of_channels_reflected": 26.2, "program's_estimate_of_the_k_sum's_error_in_the_conductance_percent": 0.7}, "PBEsol": {"specific_resistance_fOhm_m2": 0.307, "conductance_per_fOhm_m2": 0.8476, "perfect_crystal's_ballistic_conductance_per_fOhm_m2": 1.15, "percent_of_channels_reflected": 26.0, "program's_estimate_of_the_k_sum's_error_in_the_conductance_percent": 0.6}, "LAK": {"specific_resistance_fOhm_m2": 0.317, "conductance_per_fOhm_m2": 0.8379, "perfect_crystal's_ballistic_conductance_per_fOhm_m2": 1.14, "percent_of_channels_reflected": 26.6, "program's_estimate_of_the_k_sum's_error_in_the_conductance_percent": 0.6}}, "clean_boundary's_specific_resistance_fOhm_m2": {"r²SCAN": 0.157, "PBEsol": 0.155, "LAK": 0.162}, "added_resistance_fOhm_m2": {"r²SCAN": 0.154, "PBEsol": 0.152, "LAK": 0.155}, "added_as_percent_of_the_clean": {"r²SCAN": 98, "PBEsol": 98, "LAK": 96}, "agreement": "All 3 methods with a value have it raise the resistance, by 96% to 98%.", "in_r²SCAN": {"guest's_neighbours_within_1.25_times_its_shortest_bonds_A": {"Cu": [1.91, 1.92, 1.93, 1.93, 1.97, 2.0]}, "widening_over_the_clean_boundary_A": 0.07, "grains'_slide_from_the_start_A": 0.07, "largest_change_in_a_distance_under_3.5_A_from_the_start_A": 0.07, "guest's_Bader_charge_e": -1.24}, "notes_on_the_results": {"doubts": ["In r²SCAN and PBEsol and LAK this cell or the clean one lacks the second, refined self-consistent run, so their difference is less sure."]}}, {"guests_per_nm2": 4.18, "guests'_spacing_along_their_rows_and_between_those_A": [4.4, 5.5], "doubts": ["Some of these results are doubtful; see the notes after them."], "results": {"r²SCAN": {"specific_resistance_fOhm_m2": 0.875, "conductance_per_fOhm_m2": 0.5716, "perfect_crystal's_ballistic_conductance_per_fOhm_m2": 1.14, "percent_of_channels_reflected": 50.0, "program's_estimate_of_the_k_sum's_error_in_the_conductance_percent": 0.6}, "PBEsol": {"specific_resistance_fOhm_m2": 0.844, "conductance_per_fOhm_m2": 0.5823, "perfect_crystal's_ballistic_conductance_per_fOhm_m2": 1.14, "percent_of_channels_reflected": 49.1, "program's_estimate_of_the_k_sum's_error_in_the_conductance_percent": 0.6}, "LAK": {"specific_resistance_fOhm_m2": 0.9, "conductance_per_fOhm_m2": 0.5627, "perfect_crystal's_ballistic_conductance_per_fOhm_m2": 1.14, "percent_of_channels_reflected": 50.7, "program's_estimate_of_the_k_sum's_error_in_the_conductance_percent": 0.6}}, "clean_boundary's_specific_resistance_fOhm_m2": {"r²SCAN": 0.157, "PBEsol": 0.155, "LAK": 0.162}, "added_resistance_fOhm_m2": {"r²SCAN": 0.718, "PBEsol": 0.689, "LAK": 0.738}, "added_as_percent_of_the_clean": {"r²SCAN": 458, "PBEsol": 444, "LAK": 455}, "agreement": "All 3 methods with a value have it raise the resistance, by 444% to 458%.", "in_r²SCAN": {"guest's_neighbours_within_1.25_times_its_shortest_bonds_A": {"Cu": [1.88, 1.88, 1.93, 1.93, 1.97, 2.13]}, "widening_over_the_clean_boundary_A": 0.22, "grains'_slide_from_the_start_A": 0.07, "largest_change_in_a_distance_under_3.5_A_from_the_start_A": 0.33, "guest's_Bader_charge_e": -1.23}, "notes_on_the_results": {"doubts": ["In r²SCAN and PBEsol and LAK this cell or the clean one lacks the second, refined self-consistent run, so their difference is less sure."]}}], "the_boundary": {"about": "In r²SCAN, for the clean boundary in the periodic bicrystal. A bond joins atoms within 3.05 Å. An atom is disturbed if its neighbours lie, as a root mean square, over a tenth of the shortest bond from their places in either grain.", "lattice_constants_A": [3.576, 3.576, 3.576], "energy_J_m2": 0.951, "excess_volume_A3_per_A2": 0.25, "repeat's_area_A2": 23.9, "the_boundary's_plane_is": "no mirror or glide plane", "disturbed_atoms_per_nm2": 41.8, "net_bonds_missing_per_nm2": 16.7, "shortest_distances_A": {"bicrystal": {"Cu–Cu": 2.31}, "bulk": {"Cu–Cu": 2.53}}}, "structure_at_4.18_guests_per_nm2": {"guest's_place_among_the_atoms_between_counted_from_0": 18, "repeat_in_the_plane_A": [[4.1288, 3.8621, 0.0], [-2.0644, 3.8621, 0.0]], "lower_crystal": {"fills_the_heights_below_A": 3.212, "vectors_A": [[-2.0644, 3.8621, 0.0], [-4.1288, -3.8621, 0.0], [0.0, -2.4828, 0.4778]], "atoms_A": [["Cu", -0.815, 3.985, 6.318]]}, "atoms_between_A": [["Cu", 1.247, 3.436, 3.447], ["Cu", -0.82, 4.813, 3.93], ["Cu", -0.822, 2.335, 4.407], ["Cu", 3.305, 3.715, 4.885], ["Cu", 1.239, 5.096, 5.365], ["Cu", 1.239, 2.614, 5.833], ["Cu", -0.823, 3.992, 6.32], ["Cu", 3.299, 5.366, 6.797], ["Cu", 1.24, 6.755, 7.275], ["Cu", 1.241, 4.27, 7.76], ["Cu", 1.234, 1.79, 8.221], ["Cu", -0.822, 3.145, 8.687], ["Cu", 3.271, 4.551, 9.228], ["Cu", 1.252, 5.973, 9.65], ["Cu", 1.249, 3.421, 10.166], ["Cu", -0.865, 4.818, 10.521], ["Cu", -0.784, 2.27, 11.204], ["Cu", 3.278, 3.693, 11.776], ["N", 0.06, 3.809, 11.887], ["Cu", 1.354, 5.173, 11.94], ["Cu", 0.928, 0.975, 13.07], ["Cu", 0.894, 3.405, 13.581], ["Cu", 0.896, 6.089, 14.078], ["Cu", 2.942, 4.69, 14.31], ["Cu", -1.199, 3.25, 14.987], ["Cu", 0.858, 1.842, 15.447], ["Cu", 0.892, 4.353, 15.894], ["Cu", 2.936, 2.997, 16.394], ["Cu", 2.927, 5.458, 16.847], ["Cu", -1.186, 4.081, 17.361], ["Cu", 0.871, 2.701, 17.821], ["Cu", 0.87, 5.19, 18.29], ["Cu", 2.935, 3.813, 18.776], ["Cu", -1.19, 2.424, 19.257], ["Cu", 0.874, 1.048, 19.74], ["Cu", 0.875, 3.533, 20.209], ["Cu", 0.876, 6.012, 20.684], ["Cu", 2.941, 4.631, 21.172]], "upper_crystal": {"fills_the_heights_above_A": 21.406, "vectors_A": [[2.0644, -3.8621, 0.0], [4.1288, 3.8621, 0.0], [0.0, 2.4828, 0.4778]], "atoms_A": [["Cu", 2.943, 3.804, 18.778]]}}, "run_times": ["r²SCAN relaxation between two leads, in our DFT code (67 atoms): 10 s on one H200.", "r²SCAN relaxation of a bicrystal and its third vector, in our DFT code, 2 runs (200 to 201 atoms): 176 to 204 s each on 32 vCPUs (AMD EPYC).", "r²SCAN relaxation between two leads, in our DFT code, 2 runs (68 to 269 atoms): 83 to 632 s each on 32 vCPUs (AMD EPYC).", "r²SCAN transmission in our DFT code, 2 runs (99 to 397 atoms): 139 to 419 s each on one H100.", "PBEsol transmission in our DFT code, 2 runs (99 to 397 atoms): 116 to 387 s each on one H100.", "LAK transmission in our DFT code, 2 runs (99 to 397 atoms): 151 to 482 s each on one H100.", "r²SCAN relaxation of a bicrystal and its third vector, in our DFT code, 2 runs (50 to 51 atoms): 117 to 251 s each on 16 vCPUs (Intel Xeon, Intel Xeon 6975P-C).", "r²SCAN transmission in our DFT code (100 atoms): 766 s on 32 vCPUs (AMD EPYC).", "PBEsol transmission in our DFT code (100 atoms): 976 s on 32 vCPUs (Intel Xeon).", "LAK transmission in our DFT code (100 atoms): 1,174 s on 32 vCPUs (Intel Xeon)."]}